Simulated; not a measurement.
{"formula": "RbNp2F11", "space_group": "Ibam", "property": "band gap", "method": {"name": "HSE06, without phonons or spin–orbit coupling", "program": "dft", "known_error": "We have no test on such magnets, and in our tests on four magnetic dioxides of actinides HSE06 missed the measured gap by 0.3 eV on average."}, "notes": ["Spin–orbit coupling, which is left out, splits a partly filled f shell, and may change this gap markedly.", "Coordinates of k are in the reciprocal axes of the conventional cell.", "The remaining notes are on the crystal's structure and ground state.", "A partly filled 5f shell has several states in r²SCAN, and a calculation can end in one that is up to 0.1 eV per atom above the lowest, with another gap and another ranking of the magnetic orders.", "The ground state's moments on neptunium are the spins alone, without the orbital moments that spin–orbit coupling brings. The real moments on neptunium, and their order, may be quite different, or they may vanish.", "r²SCAN puts the filled 5f levels of neptunium too high and the empty ones too low, so the real gap may be much wider than r²SCAN's, as it was by 1.5 to 2 eV in our tests of three dioxides.", "r²SCAN can choose the wrong magnetic order, or give one to a crystal that really has none."], "caution": "The crystal's structure or ground state is in some doubt; see the notes after the results.", "values": {"band_gap_eV": 3.66, "gap_type": "direct", "valence_top_at": "Γ", "conduction_bottom_at": "Γ", "least_direct_gap_eV": 3.66, "band_gap_with_spin_orbit_eV": null}, "structure": {"cell": {"a": 8.525, "b": 10.617, "c": 12.969}, "sites": [["Rb", "4a", 0, 0, 0.25], ["Np", "8j", 0.1441, 0.3192, 0], ["F", "4d", 0.5, 0, 0], ["F", "8j", 0.139, 0.7139, 0], ["F", "16k", 0.0867, 0.1964, 0.1151], ["F", "16k", 0.2514, 0.0754, 0.388]], "relaxed_in": "r²SCAN", "starting_structure": "a calculated one from the Alexandria database"}, "ground_state": {"method": "r²SCAN", "program": "dft", "energy_above_hull_meV_per_atom": 3, "band_gap_eV": 1.31, "band_gap_with_spin_orbit_eV": 1.17, "magnetic_order": "antiferromagnetic"}, "notes_on_the_results": {"notes": ["The conduction bands are as low at the zone-boundary point k = (0, 0, 1), to within 0.01 eV.", "HSE06 with spin–orbit coupling isn't set up here for magnets. The change that the coupling makes in r²SCAN would leave a gap of 3.52 eV, but what it does to this partly filled shell there needn't hold in HSE06.", "The remaining notes are on the crystal's structure and ground state.", "The crystal's relaxation moved far from the starting structure."]}, "run_times": {"this_property": ["HSE06 single point with band energies (28 atoms, 16 k-points, bands at 3 k-points, spin-polarised): 11 min on 16 vCPUs (Intel Xeon).", "HSE06 single point with band energies (28 atoms, 16 k-points, bands at 3 k-points, spin-polarised): 6.1 min on 32 vCPUs (AMD EPYC).", "PBEsol+U single point, 2 runs (28 atoms, 2×2×2 k-mesh, spin-polarised): 17 to 34 s each on 4 vCPUs (AMD EPYC).", "PBEsol+U search for the lowest filling of the orbitals (28 atoms, 2×2×2 k-mesh, spin-polarised, light settings): 79 s on 4 vCPUs (AMD EPYC).", "Together these used 6.2 vCPU-hours."]}}